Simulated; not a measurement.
{"formula": "Hf3Zr7", "space_group": "Immm", "property": "Bader charges", "method": {"name": "r²SCAN, with Bader's analysis of the density", "program": "our DFT code", "known_error": "In our tests on over 100 crystals, our DFT code's and VASP's mean charges of an element differed by 0.01 e in the median, and by about 0.3 e at most, in perchlorates, where our DFT code's match a calculation with all the electrons."}, "notes": ["Sites are numbered by element in the order of the structure's list, and are given only where an element's atoms differ by 0.05 e or more.", "A Bader charge is not an oxidation state: in a salt it's usually smaller, and in an alloy it also counts how the atoms share the space.", "Our own script averages the atoms' charges, and gives any maximum of the density on a bond between two like atoms of a non-metal or metalloid to those atoms.", "Electrons between the atoms, as in an electride, count as an atom's unless the density has a maximum there.", "The values leave out spin–orbit coupling."], "structure": {"cell": {"a": 4.917, "b": 6.281, "c": 14.885}, "sites": [["Hf", "2a", 0, 0, 0], ["Hf", "4j", 0.5, 0, 0.2979], ["Zr", "2d", 0.5, 0, 0.5], ["Zr", "4i", 0, 0, 0.2019], ["Zr", "8l", 0, 0.2504, 0.3964]], "relaxed_in": "r²SCAN", "starting_structure": "a calculated one from the Alexandria database"}, "values": {"mean_charges_e": {"Hf": -0.7, "Zr": 0.3}, "charges_of_unlike_sites_e": {"Hf1": -0.48, "Hf2": -0.8, "Zr1": 0.31, "Zr2": -0.17, "Zr3": 0.53}, "mean_basin_volumes_Å3": {"Hf": 27.0, "Zr": 21.3}}, "ground_state": {"method": "r²SCAN", "program": "our DFT code", "energy_above_hull_meV_per_atom": 90, "magnetic_order": "none"}, "run_times": {"this_property": ["Our DFT code, r²SCAN single point with Bader charges (10 atoms, 384 k-points): 57 s on 4 vCPUs (Intel Xeon)."]}}